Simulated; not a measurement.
{"material": "amorphous SiO₂/largely crystalline HfO₂ with an oxide layer of 50% Nb and 50% Tm, at 10.9×10¹⁴ cations/cm²", "family": "thinner and thicker dipole layers between amorphous silica and largely crystalline hafnia", "design": {"dopant": "Nb", "codopant": "Tm", "share": 50, "cations": 12}, "added_cations_1e14_per_cm2": {"Nb": 5.44, "Tm": 5.44}, "method": "Learned potentials made this structure. NEP89 quenched the two films, and PET-MAD relaxed them, and then, with every mass set to 25 u, melted the middle of the stack at 5000 K, held it at 3200 K for 4.5 ps, cooled it to 1400 K in 9 ps and then to 100 K, and relaxed it. r²SCAN in our DFT code at 500 eV (PAW, Γ point, dipole correction) then relaxed it for up to 12 steps, towards 0.12 eV/Å. Atoms tagged 0 stayed where the potentials put them, and those tagged 2 moved as one body. The undoped stacks' and crystalline oxides' values were calculated beforehand in our DFT code, with the same PAW files. A threshold shift is the vacuum step of a blank, which is the same stack with a layer of HfO₂, less this stack's. The learned potential is poor for open 4f shells, so it melted Lu in place of Tm, and only the DFT relaxation tells the two apart. There Tm is trivalent, with its 4f electrons held in the core, so their levels are left out of the gap. The blank's layer has as many cations as this one. What HSE06 adds to the blank is taken from a blank with eight. No cell was tested for whether bonds still join the silica to the hafnia.", "check_against_measurements": "At this dose the method failed its check. With La, Al and Y, mean shifts from the blank were 0.37 V off, where predicting no shift gives 0.29, though the three came out in the measured order. From the stack with no layer, which wasn't the check's zero, they were 0.20 V off. The measured values were interpolated or scaled from other doses, and the other elements and quantities are unchecked at this one. No measured shift was compared for Nb. No measured shift was compared for Tm.", "limits": "There is no silicon channel, gate metal or fixed charge, and the layer was put at the interface by hand. The potentials have no explicit long-range electrostatics. PET-MAD's energies favour large dipoles more than r²SCAN's do, so it probably exaggerates differences between layers. The slab's free faces can set its gap. The melt's height is fixed by an assumed volume for each oxide, which the added thickness mostly repeats.", "note": "This is one small glass. Its step scatters from glass to glass by 0.6 to 1.2 V, depending on the layer, so only the mean of many is a prediction. A state's shares are as our DFT code divides it among the atoms, and another division would give other shares.", "caution": "Some of these results are doubtful; see the notes after them.", "zero_of_the_shifts": "The blank only adds HfO₂ to HfO₂, which should shift nothing, yet its vacuum step lies 0.41 ± 0.05 V from that of the stack with no layer, for an unknown cause. So the zero of these shifts is unsure by about that much, and those from the blank were mostly more negative than the measured ones. This layer's mean shift is negative from the blank and positive from the stack with no layer, so the calculation doesn't show which way it moves a threshold.", "threshold_shift_of_all_cells_V": {"mean": -0.107, "standard_error": 0.078, "cells": 128, "mean_from_the_stack_with_no_layer": 0.303}, "r2SCAN": {"vacuum_step_hafnia_less_silica_eV": -1.809, "slab_gap_eV": 3.062, "highest_filled_state_shares": {"O": 0.96, "Si": 0.0, "Hf": 0.03, "Nb": 0.01, "Tm": 0.01}, "lowest_empty_state_shares": {"O": 0.32, "Si": 0.02, "Hf": 0.0, "Nb": 0.65, "Tm": 0.01}, "threshold_shift_V": 0.341, "largest_force_left_eV_per_angstrom": 0.081, "dopants": {"Nb": {"effective_coordination_number": 4.47, "oxygen_bond_angstrom": 1.911, "share_of_its_oxygens_on_Si": 0.35, "share_of_its_oxygens_on_Hf": 0.31}, "Tm": {"effective_coordination_number": 5.32, "oxygen_bond_angstrom": 2.211, "share_of_its_oxygens_on_Si": 0.46, "share_of_its_oxygens_on_Hf": 0.23}}, "Si_O_Si_bridges": 39, "oxygens_on_one_Si": 18, "O_O_bonds": 0}, "structure_from_the_learned_potentials": {"cell_angstrom": [10.5, 10.5, 31.0], "elements": "O O Si O O O O O O O Si O O O Si Si O O Si Si O O Si Si O O Si O Si Si O Si Si Si Si Si O Si Si O Si O Si O O O O O Si O O O O O O Si O O O O O O O Si O O Si O O O O O O Hf Hf Hf O O O Hf O O O O O Hf O O O Hf Hf Hf O O O Hf O O O O O Hf O O O O O O O Hf O O O O Hf O Hf O O Hf Hf O O O Hf O O O O O Hf O Hf Hf Hf Hf O Hf O O O Hf O Hf O O O Nb O O O Tm Tm O O Nb Nb O Tm O O O O O O O Nb Nb O Nb O O O O Tm Tm O O O Tm", "tags": "101000101101001011110110100000111000111111111010111100001000001000010111221122212111221111121222212112122121221211111212211122222221111211122221111111111111111111111111111111111111", "positions_angstrom": [[8.526, 8.789, 10.086], [10.096, 2.97, 6.118], [1.076, 9.432, 11.05], [10.276, 7.886, 8.241], [8.275, 9.634, 7.598], [0.673, 5.413, 7.36], [8.509, 5.258, 10.26], [6.567, 9.819, 5.453], [0.581, 5.898, 9.662], [0.049, 0.176, 11.441], [7.968, 6.648, 6.467], [2.608, 9.498, 11.606], [10.433, 0.871, 7.663], [6.603, 4.826, 8.459], [5.796, 7.539, 11.622], [10.237, 1.318, 6.108], [6.21, 5.164, 13.968], [6.949, 7.899, 12.799], [5.838, 3.998, 12.866], [10.299, 3.687, 12.6], [8.426, 7.992, 5.611], [3.12, 2.593, 11.29], [5.619, 1.27, 14.095], [3.906, 7.888, 8.017], [1.254, 0.993, 13.524], [9.047, 0.356, 5.484], [1.273, 0.52, 8.494], [5.052, 3.951, 6.638], [8.095, 9.594, 5.985], [8.754, 8.41, 8.55], [7.373, 2.46, 19.872], [3.942, 9.516, 10.694], [3.395, 1.89, 9.862], [2.573, 0.771, 5.954], [4.541, 2.48, 7.088], [5.128, 10.182, 6.118], [4.14, 0.482, 10.122], [10.213, 0.791, 12.918], [6.322, 8.641, 14.21], [4.602, 6.585, 12.138], [6.905, 5.246, 10.045], [5.255, 9.058, 11.503], [2.203, 2.288, 18.479], [9.573, 2.277, 12.896], [10.471, 3.763, 11.014], [2.347, 10.496, 7.39], [6.24, 10.251, 14.042], [4.578, 6.407, 7.868], [9.964, 4.684, 9.806], [6.238, 4.344, 11.293], [6.436, 6.784, 10.366], [1.288, 3.795, 13.263], [7.896, 7.128, 8.036], [5.435, 1.147, 6.8], [3.135, 2.264, 6.292], [9.962, 4.317, 7.08], [4.159, 4.039, 13.295], [4.354, 2.448, 8.695], [2.32, 7.533, 7.778], [6.473, 6.124, 6.11], [8.878, 5.3, 6.357], [1.109, 0.936, 5.273], [3.932, 8.42, 9.518], [0.96, 6.769, 8.254], [9.624, 3.639, 8.527], [4.681, 8.892, 7.004], [5.628, 5.337, 7.261], [1.88, 1.783, 9.274], [3.78, 10.468, 5.194], [0.409, 8.11, 11.629], [9.603, 4.97, 13.331], [1.181, 9.732, 9.463], [5.806, 5.697, 23.795], [7.061, 2.195, 25.376], [0.449, 2.033, 21.572], [6.402, 1.984, 21.584], [8.529, 5.7, 23.982], [5.807, 2.196, 23.794], [5.769, 0.447, 25.751], [5.356, 9.234, 21.619], [5.767, 7.452, 25.751], [1.446, 3.639, 18.019], [1.964, 0.734, 22.122], [0.342, 7.444, 17.874], [0.514, 3.948, 25.743], [9.646, 7.448, 24.27], [9.839, 0.293, 22.047], [7.405, 5.598, 20.163], [9.985, 2.346, 19.855], [0.509, 5.39, 18.334], [8.64, 9.154, 21.061], [7.063, 9.194, 25.376], [4.591, 3.921, 22.156], [3.282, 2.198, 23.991], [5.81, 9.193, 23.793], [9.644, 3.948, 24.268], [0.515, 0.447, 25.744], [7.21, 3.856, 21.96], [8.531, 9.197, 23.983], [4.926, 2.11, 20.24], [7.06, 0.028, 21.428], [4.393, 7.45, 24.281], [9.845, 3.837, 22.095], [8.211, 7.446, 25.799], [2.956, 3.948, 25.803], [2.795, 8.12, 18.687], [5.768, 3.95, 25.752], [5.98, 4.022, 17.194], [8.208, 3.948, 25.795], [1.806, 9.197, 25.376], [4.979, 6.027, 19.977], [0.514, 7.448, 25.744], [1.894, 7.203, 21.874], [9.276, 4.121, 18.122], [5.943, 5.49, 21.669], [10.077, 5.48, 20.133], [1.354, 9.27, 21.836], [0.557, 5.692, 23.787], [2.187, 6.417, 13.872], [1.807, 5.696, 25.375], [7.063, 5.698, 25.376], [4.661, 7.296, 22.176], [4.671, 0.64, 22.235], [3.261, 9.163, 21.113], [9.644, 0.449, 24.27], [3.279, 9.2, 23.991], [2.955, 0.448, 25.806], [3.28, 5.699, 23.989], [0.554, 2.196, 23.789], [8.21, 0.446, 25.798], [4.395, 0.449, 24.282], [9.836, 7.88, 22.044], [0.925, 5.425, 21.629], [6.825, 7.248, 19.15], [8.61, 3.989, 20.371], [4.396, 3.95, 24.279], [5.201, 8.671, 19.612], [3.415, 2.242, 21.596], [7.878, 6.56, 17.535], [0.556, 9.193, 23.789], [8.527, 2.197, 23.982], [1.808, 2.197, 25.375], [2.954, 7.448, 25.804], [3.363, 7.167, 20.403], [2.64, 2.433, 15.111], [7.271, 8.143, 15.384], [6.332, 2.466, 13.178], [9.717, 2.294, 17.74], [3.674, 2.276, 17.856], [10.304, 2.166, 15.997], [5.428, 7.513, 17.358], [8.984, 8.663, 12.092], [1.345, 0.781, 15.744], [0.523, 5.328, 16.149], [0.023, 9.714, 16.726], [1.171, 9.158, 18.135], [4.426, 9.034, 17.785], [1.879, 3.668, 21.905], [4.194, 3.436, 16.162], [8.302, 8.671, 19.129], [2.152, 2.04, 20.059], [5.469, 1.841, 15.576], [0.571, 9.47, 19.918], [7.014, 7.904, 21.308], [2.743, 9.746, 16.898], [4.165, 5.564, 15.7], [2.724, 2.4, 13.198], [4.029, 6.167, 13.935], [2.017, 5.708, 19.79], [0.393, 5.906, 14.46], [8.146, 1.461, 17.583], [4.147, 1.148, 13.358], [5.453, 10.479, 17.688], [4.872, 7.868, 14.414], [6.39, 5.834, 16.18], [6.079, 2.068, 18.175], [9.293, 10.182, 13.579], [9.942, 7.408, 14.734], [1.17, 1.102, 17.952], [8.984, 8.164, 16.64]]}, "structure_after_r2SCAN": {"cell_angstrom": [10.5, 10.5, 31.0], "elements": "O O Si O O O O O O O Si O O O Si Si O O Si Si O O Si Si O O Si O Si Si O Si Si Si Si Si O Si Si O Si O Si O O O O O Si O O O O O O Si O O O O O O O Si O O Si O O O O O O Hf Hf Hf O O O Hf O O O O O Hf O O O Hf Hf Hf O O O Hf O O O O O Hf O O O O O O O Hf O O O O Hf O Hf O O Hf Hf O O O Hf O O O O O Hf O Hf Hf Hf Hf O Hf O O O Hf O Hf O O O Nb O O O Tm Tm O O Nb Nb O Tm O O O O O O O Nb Nb O Nb O O O O Tm Tm O O O Tm", "tags": "101000101101001011110110100000111000111111111010111100001000001000010111221122212111221111121222212112122121221211111212211122222221111211122221111111111111111111111111111111111111", "positions_angstrom": [[8.575, 8.814, 10.089], [10.096, 2.97, 6.118], [1.223, 9.399, 11.056], [10.276, 7.886, 8.241], [8.275, 9.634, 7.598], [0.673, 5.413, 7.36], [8.596, 5.323, 10.212], [6.567, 9.819, 5.453], [0.654, 5.877, 9.66], [0.227, 0.137, 11.568], [7.968, 6.648, 6.467], [2.749, 9.434, 11.618], [10.433, 0.871, 7.663], [6.603, 4.826, 8.459], [6.013, 7.619, 11.589], [10.237, 1.318, 6.108], [6.585, 5.177, 13.86], [7.185, 7.967, 12.737], [6.142, 4.002, 12.801], [10.554, 3.661, 12.649], [8.426, 7.992, 5.611], [3.277, 2.578, 11.272], [5.994, 1.298, 14.02], [3.906, 7.888, 8.017], [1.699, 0.99, 13.502], [9.047, 0.356, 5.484], [1.273, 0.52, 8.494], [5.052, 3.951, 6.638], [8.095, 9.594, 5.985], [8.754, 8.41, 8.55], [8.1, 2.35, 19.685], [4.06, 9.488, 10.67], [3.417, 1.858, 9.842], [2.573, 0.771, 5.954], [4.541, 2.48, 7.088], [5.128, 10.182, 6.118], [4.148, 0.437, 10.044], [10.611, 0.766, 13.093], [6.709, 8.686, 14.212], [4.872, 6.684, 12.228], [6.999, 5.284, 9.995], [5.432, 9.117, 11.426], [2.978, 2.066, 18.399], [9.929, 2.229, 13.043], [10.497, 3.765, 11.053], [2.347, 10.496, 7.39], [6.644, 10.287, 13.933], [4.578, 6.407, 7.868], [10.026, 4.675, 9.812], [6.391, 4.347, 11.222], [6.527, 6.816, 10.314], [1.6, 3.829, 13.192], [7.896, 7.128, 8.036], [5.435, 1.147, 6.8], [3.135, 2.264, 6.292], [9.962, 4.317, 7.08], [4.498, 4.047, 13.259], [4.354, 2.448, 8.695], [2.32, 7.533, 7.778], [6.473, 6.124, 6.11], [8.878, 5.3, 6.357], [1.109, 0.936, 5.273], [3.982, 8.362, 9.533], [0.96, 6.769, 8.254], [9.624, 3.639, 8.527], [4.681, 8.892, 7.004], [5.628, 5.337, 7.261], [1.884, 1.775, 9.296], [3.78, 10.468, 5.194], [0.511, 8.081, 11.585], [9.897, 4.898, 13.484], [1.217, 9.742, 9.482], [6.664, 5.492, 23.68], [7.918, 1.99, 25.262], [1.254, 1.83, 21.475], [7.209, 1.799, 21.418], [9.387, 5.494, 23.867], [6.664, 1.991, 23.68], [6.626, 0.242, 25.637], [6.199, 9.05, 21.484], [6.625, 7.247, 25.636], [2.615, 3.561, 17.84], [2.791, 0.53, 22.008], [1.129, 7.159, 17.804], [1.372, 3.743, 25.628], [10.503, 7.243, 24.155], [10.675, 0.085, 21.952], [8.261, 5.43, 20.073], [10.72, 2.078, 19.786], [1.352, 5.133, 18.226], [9.491, 8.967, 20.902], [7.921, 8.989, 25.262], [5.467, 3.686, 22.028], [4.139, 1.994, 23.876], [6.667, 8.988, 23.678], [10.501, 3.743, 24.154], [1.372, 0.242, 25.629], [8.067, 3.638, 21.854], [9.388, 8.992, 23.868], [5.688, 1.865, 20.098], [7.904, -0.144, 21.254], [5.251, 7.246, 24.166], [10.692, 3.639, 21.985], [9.068, 7.241, 25.685], [3.813, 3.743, 25.688], [3.585, 7.932, 18.64], [6.625, 3.745, 25.637], [6.548, 3.849, 17.136], [9.066, 3.743, 25.68], [2.663, 8.992, 25.262], [5.824, 5.834, 19.884], [1.371, 7.243, 25.629], [2.724, 7.009, 21.791], [10.145, 3.839, 18.03], [6.795, 5.275, 21.562], [10.922, 5.227, 20.01], [2.182, 9.068, 21.73], [1.414, 5.487, 23.672], [2.653, 6.361, 13.973], [2.665, 5.49, 25.26], [7.92, 5.493, 25.261], [5.521, 7.095, 22.063], [5.52, 0.448, 22.118], [4.093, 8.966, 21.024], [10.502, 0.244, 24.156], [4.136, 8.995, 23.876], [3.812, 0.243, 25.691], [4.137, 5.494, 23.874], [1.411, 1.991, 23.674], [9.068, 0.241, 25.683], [5.252, 0.244, 24.167], [10.652, 7.687, 21.919], [1.77, 5.217, 21.517], [7.59, 7.036, 19.04], [9.426, 3.786, 20.262], [5.253, 3.745, 24.165], [6.0, 8.497, 19.479], [4.223, 2.028, 21.48], [8.56, 6.422, 17.35], [1.413, 8.988, 23.674], [9.384, 1.992, 23.868], [2.665, 1.992, 25.26], [3.811, 7.243, 25.689], [4.195, 6.969, 20.327], [3.1, 2.428, 15.108], [7.798, 8.222, 15.262], [6.702, 2.498, 13.106], [10.371, 1.964, 17.666], [4.425, 1.803, 17.785], [10.934, 1.891, 15.934], [6.121, 7.223, 17.303], [9.174, 8.846, 12.089], [2.062, 0.555, 15.681], [1.181, 5.044, 16.098], [0.751, 9.525, 16.716], [1.895, 8.831, 18.053], [5.164, 8.784, 17.636], [2.732, 3.482, 21.827], [4.575, 3.391, 16.322], [9.071, 8.498, 18.95], [2.884, 1.882, 19.979], [5.879, 1.832, 15.513], [1.315, 9.238, 19.838], [7.858, 7.748, 21.165], [3.416, 9.489, 16.81], [4.744, 5.496, 15.748], [3.112, 2.474, 13.204], [4.488, 6.194, 14.032], [2.857, 5.515, 19.714], [0.867, 5.748, 14.484], [8.807, 1.115, 17.472], [4.525, 1.179, 13.281], [6.226, 10.188, 17.43], [5.28, 7.94, 14.56], [7.022, 5.589, 16.084], [6.733, 1.829, 18.0], [9.786, 10.13, 13.828], [10.503, 7.255, 14.909], [1.838, 1.021, 17.857], [9.471, 8.225, 16.585]]}, "notes_on_the_results": {"known_limit": "Where our DFT code holds a lanthanide's 4f shell in the core, it uses pslibrary's PAW files with an added f projector. That projector was set by agreement with VASP, so a repeat in VASP isn't wholly independent. "}, "run_times": ["melt and quench of 2 cells with the learned potential PET-MAD, 64 runs (180 atoms): 2,581 to 5,042 s each on 4 vCPUs (AMD EPYC, Intel Xeon).", "r²SCAN relaxation in our DFT code, 128 runs (180 atoms): 157 to 736 s each on 16 vCPUs (AMD EPYC, Intel Xeon).", "HSE06 single point in our DFT code, 4 runs (180 atoms): 952 to 1,019 s each on 16 vCPUs (AMD EPYC)."]}